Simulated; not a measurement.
{"material": "amorphous Si₀.₇Hf₀.₃O₂ on SiGe", "family": "amorphous insulators on silicon, germanium and other cubic channels", "design": {"channel": "SiGe", "host": "Si", "guest": "Hf", "share": 0.3, "nitrogen": 0}, "what": "one cell of amorphous Si₀.₇Hf₀.₃O₂", "formula": "Hf11O74Si26", "method": "Quenched from the melt with the learned potential PET-MAD, which also gave the vibrations, and relaxed with its cell in r²SCAN (our DFT code). The gap with vibrations is from one snapshot, so its difference from the gap at rest is noisy. A gap is at Γ. It passes over one filled level for every 20 anions, and up to as many empty ones that are spread over fewer than ten atoms. The optical permittivity is from r²SCAN in VASP.", "check_against_measurements": {"summary": "This method failed its check, against internal photoemission from one group on 12 channels and photoemission from seven groups on silicon. Between channels, a change in the insulator's conduction edge over the channel's valence edge was 0.68 eV off (root mean square), where 0.5 was allowed and predicting no change gives 0.70. A change of insulator was 0.69 eV off for electrons, against 0.64, and 0.87 for holes, against 0.92. Without silica, both were about twice as far off as predicting no change. Against internal photoemission, the conduction edges of insulators other than silica lay 0.5 eV too low on silicon, on average, and 0.5 eV too high on germanium. Barriers for holes were 0.7 eV too high on average, and Al₂O₃'s and HfO₂'s on silicon 0.9 to 2.3 eV too high. Nine of the alloy channels weren't compared, SiGe among them. The channel's gap, which the barrier for electrons subtracts, is unchecked, as are the density, the permittivity and the bonds.", "properties": {}}, "caveats": ["By our own rule, a cell is partly crystallised if its cations' strongest Bragg peak is over half a perfect crystal's. Glassy ones have 0.15 to 0.4 of it, and some lie between.", "The hybrid's gaps of these glasses can miss those of real films by about 2 eV either way. Silica's is 9.9 eV against a measured 8.9 (Afanas'ev and Stesmans, 2000)."], "quench_ps": 13.8, "partly_crystallised": false, "density_g_cm3": 3.359, "optical_permittivity_zz": 2.321, "gap_ev": {"r2scan": 5.598, "hse06": 6.633, "dielectric_dependent_pbe0": 9.173, "dielectric_dependent_pbe0_with_vibrations": 8.801}, "cations": {"Hf": {"anions_around": 4.727, "median_bond_angstrom": 1.95}, "Si": {"anions_around": 4.0, "median_bond_angstrom": 1.623}}, "largest_force_left_ev_angstrom": 0.051, "structure_from_learned_potential": {"lattice_angstrom": [[12.277, 0.0, 0.0], [0.0, 12.277, 0.0], [0.0, 0.0, 12.277]], "sites_fractional": [["O", 0.7848, 0.1081, 0.2264], ["O", 0.2598, 0.3273, 0.5001], ["O", 0.6154, 0.0623, 0.4188], ["O", 0.311, 0.618, 0.6013], ["Si", 0.8871, 0.0733, 0.3065], ["Si", 0.4821, 0.0628, 0.4248], ["Hf", 0.8155, 0.7989, 0.3412], ["Si", 0.6993, 0.7113, 0.1468], ["O", 0.4391, 0.0601, 0.2986], ["O", 0.4216, 0.7316, 0.8119], ["O", 0.7066, 0.8449, 0.1648], ["Si", 0.307, 0.9486, 0.5345], ["O", 0.6711, 0.8363, 0.6913], ["O", 0.788, 0.8955, 0.9399], ["O", 0.0672, 0.2216, 0.4708], ["Si", 0.9637, 0.3801, 0.6635], ["Hf", 0.3022, 0.4291, 0.3824], ["O", 0.9424, 0.7636, 0.9919], ["O", 0.2575, 0.3169, 0.0999], ["Hf", 0.281, 0.1273, 0.738], ["O", 0.9987, 0.1637, 0.9123], ["Si", 0.8666, 0.658, 0.9676], ["O", 0.4481, 0.1728, 0.4879], ["Si", 0.8008, 0.5596, 0.7458], ["O", 0.4244, 0.2346, 0.7002], ["O", 0.7105, 0.4841, 0.808], ["Si", 0.3248, 0.2684, 0.2015], ["O", 0.5747, 0.663, 0.1528], ["O", 0.153, 0.5292, 0.051], ["O", 0.997, 0.4656, 0.1858], ["O", 0.0814, 0.393, 0.602], ["O", 0.7445, 0.6179, 0.6436], ["O", 0.7596, 0.0624, 0.772], ["Si", 0.0291, 0.4555, 0.3124], ["O", 0.143, 0.7234, 0.3407], ["O", 0.0193, 0.3655, 0.9933], ["O", 0.7442, 0.2784, 0.8359], ["O", 0.5118, 0.6564, 0.5383], ["O", 0.9864, 0.3229, 0.7788], ["Si", 0.0811, 0.0613, 0.9336], ["Si", 0.7124, 0.1525, 0.8561], ["Si", 0.4072, 0.5837, 0.5163], ["O", 0.894, 0.9548, 0.1049], ["O", 0.9446, 0.7544, 0.422], ["O", 0.7759, 0.6719, 0.2464], ["O", 0.5364, 0.9177, 0.869], ["O", 0.8579, 0.1729, 0.4049], ["O", 0.2363, 0.6571, 0.906], ["Si", 0.4527, 0.7037, 0.1209], ["O", 0.1498, 0.0923, 0.0442], ["Si", 0.6547, 0.3672, 0.7919], ["Si", 0.2243, 0.7182, 0.5976], ["O", 0.5697, 0.0289, 0.1243], ["O", 0.3956, 0.7658, 0.2219], ["O", 0.1813, 0.0633, 0.8458], ["O", 0.8425, 0.6458, 0.8371], ["O", 0.4745, 0.7879, 0.0211], ["Si", 0.052, 0.6803, 0.4246], ["Hf", 0.6871, 0.9266, 0.816], ["O", 0.5387, 0.3444, 0.8594], ["Si", 0.0303, 0.4797, 0.0591], ["Si", 0.9139, 0.8919, 0.9924], ["Hf", 0.6821, 0.1909, 0.3565], ["O", 0.2458, 0.2015, 0.2816], ["O", 0.6199, 0.3448, 0.668], ["O", 0.2743, 0.8205, 0.5296], ["Si", 0.4446, 0.8318, 0.9017], ["O", 0.8961, 0.307, 0.5724], ["O", 0.3483, 0.5836, 0.3975], ["O", 0.9483, 0.3615, 0.3627], ["Si", 0.4845, 0.2295, 0.8193], ["Hf", 0.2596, 0.198, 0.9946], ["O", 0.0112, 0.0965, 0.2811], ["O", 0.3906, 0.3564, 0.2714], ["Hf", 0.7317, 0.0005, 0.1013], ["O", 0.3632, 0.6111, 0.0782], ["O", 0.3984, 0.1766, 0.1292], ["O", 0.5801, 0.21, 0.237], ["Si", 0.9425, 0.2678, 0.4541], ["Hf", 0.6491, 0.7258, 0.5806], ["O", 0.9005, 0.4905, 0.6924], ["Hf", 0.2393, 0.7962, 0.2387], ["Si", 0.2876, 0.7499, 0.8288], ["Si", 0.044, 0.2868, 0.8907], ["O", 0.0094, 0.5605, 0.3885], ["O", 0.2072, 0.95, 0.2398], ["O", 0.5812, 0.1413, 0.8251], ["O", 0.7049, 0.7886, 0.4498], ["Hf", 0.5089, 0.3082, 0.5569], ["O", 0.8591, 0.9551, 0.3488], ["O", 0.7511, 0.6703, 0.0309], ["Si", 0.1503, 0.2879, 0.5563], ["O", 0.1772, 0.28, 0.8827], ["O", 0.1575, 0.4292, 0.3197], ["O", 0.3132, 0.8654, 0.8958], ["O", 0.1096, 0.68, 0.5453], ["Hf", 0.1646, 0.0739, 0.3249], ["O", 0.2112, 0.7582, 0.7229], ["O", 0.6306, 0.3043, 0.4508], ["O", 0.0117, 0.9507, 0.9255], ["O", 0.4291, 0.9565, 0.4822], ["Si", 0.501, 0.1135, 0.1932], ["O", 0.9382, 0.5557, 0.005], ["O", 0.3808, 0.175, 0.884], ["Si", 0.2365, 0.6304, 0.0355], ["O", 0.3143, 0.9967, 0.657], ["O", 0.4345, 0.4508, 0.522], ["O", 0.1762, 0.2036, 0.6519], ["O", 0.7288, 0.1069, 0.9777], ["O", 0.1905, 0.7345, 0.1021], ["O", 0.2192, 0.0185, 0.4654]]}, "structure_after_r2scan": {"lattice_angstrom": [[12.183, -0.495, -0.285], [-0.495, 12.412, -0.26], [-0.285, -0.26, 12.708]], "sites_fractional": [["O", 0.7754, 0.0972, 0.2458], ["O", 0.2627, 0.3476, 0.5202], ["O", 0.6083, 0.0793, 0.4283], ["O", 0.3317, 0.6237, 0.5849], ["Si", 0.8738, 0.0669, 0.3279], ["Si", 0.474, 0.0766, 0.4312], ["Hf", 0.8472, 0.7933, 0.353], ["Si", 0.6873, 0.7268, 0.1227], ["O", 0.4294, 0.0714, 0.3071], ["O", 0.4043, 0.6905, 0.8055], ["O", 0.6724, 0.8524, 0.1015], ["Si", 0.2998, 0.9518, 0.5336], ["O", 0.7078, 0.8456, 0.6635], ["O", 0.814, 0.8779, 0.8951], ["O", 0.0664, 0.24, 0.4854], ["Si", 0.968, 0.3866, 0.6717], ["Hf", 0.3069, 0.427, 0.3951], ["O", 0.9395, 0.7796, 0.0249], ["O", 0.263, 0.3292, 0.1242], ["Hf", 0.2753, 0.1341, 0.7379], ["O", 0.9842, 0.1633, 0.909], ["Si", 0.8748, 0.6632, 0.9928], ["O", 0.4442, 0.1846, 0.4949], ["Si", 0.8267, 0.5553, 0.7744], ["O", 0.4234, 0.242, 0.7055], ["O", 0.7461, 0.4699, 0.8337], ["Si", 0.3189, 0.2623, 0.2162], ["O", 0.5649, 0.6635, 0.1313], ["O", 0.1401, 0.5155, 0.0408], ["O", 0.0042, 0.4268, 0.1782], ["O", 0.0925, 0.4018, 0.6296], ["O", 0.7544, 0.6134, 0.6888], ["O", 0.7182, 0.0682, 0.7658], ["Si", 0.0317, 0.4455, 0.3031], ["O", 0.1875, 0.7, 0.3165], ["O", 0.971, 0.3752, 0.9754], ["O", 0.7347, 0.2649, 0.8644], ["O", 0.5426, 0.6634, 0.5437], ["O", 0.9682, 0.3105, 0.7714], ["Si", 0.0762, 0.0753, 0.929], ["Si", 0.6811, 0.1413, 0.8636], ["Si", 0.4344, 0.5849, 0.5192], ["O", 0.8703, 0.9716, 0.0857], ["O", 0.0029, 0.7717, 0.3754], ["O", 0.7644, 0.7251, 0.2303], ["O", 0.544, 0.8766, 0.8338], ["O", 0.8585, 0.1736, 0.4175], ["O", 0.21, 0.6412, 0.8921], ["Si", 0.4464, 0.7054, 0.0958], ["O", 0.1511, 0.1203, 0.0344], ["Si", 0.6698, 0.3605, 0.8106], ["Si", 0.2351, 0.706, 0.5818], ["O", 0.5548, 0.0414, 0.1372], ["O", 0.3978, 0.7768, 0.1897], ["O", 0.1666, 0.0813, 0.838], ["O", 0.8805, 0.6386, 0.8664], ["O", 0.4697, 0.7808, 0.9973], ["Si", 0.0831, 0.6747, 0.3872], ["Hf", 0.6973, 0.9166, 0.7991], ["O", 0.548, 0.3584, 0.8648], ["Si", 0.0135, 0.4724, 0.0608], ["Si", 0.9095, 0.899, 0.9891], ["Hf", 0.6848, 0.204, 0.3728], ["O", 0.2296, 0.1911, 0.2792], ["O", 0.6368, 0.3359, 0.6874], ["O", 0.2759, 0.8226, 0.5395], ["Si", 0.4432, 0.804, 0.8763], ["O", 0.8975, 0.3282, 0.5677], ["O", 0.3836, 0.5724, 0.3988], ["O", 0.9482, 0.3604, 0.3641], ["Si", 0.4756, 0.2477, 0.8265], ["Hf", 0.25, 0.2399, 0.9954], ["O", 0.0002, 0.0764, 0.302], ["O", 0.3899, 0.342, 0.3005], ["Hf", 0.7117, 0.0078, 0.1064], ["O", 0.3495, 0.6092, 0.0568], ["O", 0.3932, 0.1831, 0.1442], ["O", 0.5836, 0.219, 0.2543], ["Si", 0.9454, 0.279, 0.4602], ["Hf", 0.6942, 0.7082, 0.5892], ["O", 0.9201, 0.4977, 0.7096], ["Hf", 0.2428, 0.7953, 0.2103], ["Si", 0.2738, 0.7193, 0.8122], ["Si", 0.0158, 0.2909, 0.8893], ["O", 0.008, 0.5659, 0.3449], ["O", 0.1938, 0.9403, 0.2256], ["O", 0.5479, 0.1472, 0.8472], ["O", 0.7825, 0.7243, 0.4685], ["Hf", 0.5201, 0.3159, 0.5716], ["O", 0.8385, 0.9505, 0.372], ["O", 0.7484, 0.6659, 0.028], ["Si", 0.1545, 0.3036, 0.5743], ["O", 0.15, 0.3095, 0.9025], ["O", 0.159, 0.4298, 0.332], ["O", 0.3152, 0.8422, 0.8632], ["O", 0.1286, 0.659, 0.5078], ["Hf", 0.1585, 0.055, 0.3197], ["O", 0.2011, 0.718, 0.7034], ["O", 0.639, 0.3118, 0.47], ["O", 0.0187, 0.9566, 0.9388], ["O", 0.4209, 0.9701, 0.4848], ["Si", 0.4931, 0.1239, 0.2067], ["O", 0.9344, 0.5699, 0.0528], ["O", 0.3613, 0.2158, 0.8845], ["Si", 0.2206, 0.6211, 0.0176], ["O", 0.301, 0.0095, 0.6501], ["O", 0.457, 0.4569, 0.5397], ["O", 0.1793, 0.2161, 0.6591], ["O", 0.7034, 0.0739, 0.967], ["O", 0.1803, 0.7254, 0.081], ["O", 0.2108, 0.0039, 0.4559]]}, "run_times": ["r²SCAN and HSE06 on the channel's crystal in our DFT code (8 atoms): 40 s on 16 vCPUs (AMD EPYC).", "melt, quench and vibrations of the glass with PET-MAD, 6 runs (111 atoms): 2,100 to 2,562 s each on 4 vCPUs (AMD EPYC).", "r²SCAN relaxation of the glass in our DFT code, 6 runs (111 atoms): 136 to 384 s each on 16 vCPUs (AMD EPYC, Intel Xeon).", "levels of the glass in our DFT code, once with HSE06 and twice with dielectric-dependent PBE0, 6 runs (111 atoms): 381 to 595 s each on 16 vCPUs (AMD EPYC, Intel Xeon).", "melt and quench of the insulator on the channel with PET-MAD, 10 runs (233 atoms): 739 to 1,615 s each on 16 vCPUs (AMD EPYC, Intel Xeon).", "r²SCAN relaxation of the stack in our DFT code, 10 runs (233 atoms): 182 to 507 s each on 16 vCPUs (AMD EPYC, Intel Xeon)."]}